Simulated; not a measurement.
{"series": "Selective deposition: Y(MeCp)₃ [tris(methylcyclopentadienyl)yttrium] on each surface", "what_changes": "the surface", "about": "These values are gathered from the members' own records, and the series may have further members that aren't given here. A pair of members is compared in the methods that have both. The methods disagree on it if two put it in opposite orders, each by more than any stated margin, and it's otherwise too close to tell if one is within that margin. Signs are counted likewise. A percentage is null where the mean size is within the margin. Agreement between methods doesn't show that they're right.", "quantities": [{"quantity": "the whole molecule's adsorption energy, in eV", "methods_and_checks": ["Plane-wave PAW DFT on slabs in the DFT code. Learned potentials proposed the structures, r²SCAN+rVV10 converged them, and any other method is a single point on those. Energies have no zero-point terms. The fastest of the searched reactions is taken for each member, by transition-state theory at 250 °C and 10 Pa, so its sort can change along the series. No rate can exceed the gas's collisions with a site. A star marks what is bound to the surface, and an amorphous face is one small patch, whose sites may not be typical. A product can fall back until its by-product leaves, or until a further step uses it up, which is assumed to take a second. An H atom that splits off an arriving molecule on a metal is assumed not to return. This method's transition states missed our check against measurements: r²SCAN+rVV10 put 18 of 19, mostly of small molecules on silicon and metals, lower against the gas than experiments do, and was off by 0.38 eV on average (76% of their mean size, or 3.7 decades in a rate at 250 °C), and rev-vdW-DF2 by 0.30 eV (59%). A second check judged r²SCAN+rVV10's mean errors by pass marks that we fixed beforehand. Its measurements are mostly of small molecules, and its desorptions mostly of weakly bound ones, near 200 K. The 55 free-energy barriers to desorption from metals were 22% off, mostly too high, which passes, but is no better than guessing one value for all (rev-vdW-DF2 was 30% off, mostly too low, and misses). Without Au and Ag r²SCAN+rVV10's error is 32%, which would miss. The 31 on bare oxides and graphite were 18% off, which passes (rev-vdW-DF2 was 29% off, and misses). The 20 prefactors of desorption were 1.5 decades off, mostly too high, which only just passes, but is no better than guessing one value for all. The 16 free-energy barriers to a first reaction on metals were 26% off, mostly too low, which misses (rev-vdW-DF2 was 26% off, mostly too low, and misses). The 14 free-energy barriers to a layer's decomposition on metals were 51% off, mostly too high, which misses, and is no better than guessing one value for all (rev-vdW-DF2 was 50% off, and misses). The worst was four times too high, in a perfect layer that left its fragments no free site, and 3 more layers gave no value. The 10 chances that a precursor reacts at a collision were 4.2 decades off, too high in 8, which misses, and is no better than guessing one value for all (rev-vdW-DF2 was 4.0 decades off, too high in 8, and misses). About half of those references are our estimates from the dose that saturates a face, whereas the calculation is for its best site. The 12 chances that H₂ or CH₄ reacts at a collision with a metal were 1.6 decades off, too high in 12, which passes (rev-vdW-DF2 was 1.0 decades off, too high in 10, and passes). The 43 full layers' densities were 27% off, which misses. On metals the outcome was right for 42 of 43 molecules that react on heating, and 18 of 27 that leave whole, which misses. Another 5 of its slowest cases hadn't ended. No rate was checked for a precursor of Mo, Ru or Hf, on a native oxide, or for any precursor on a layer. These are calculated steps on ideal slabs, and no forecast of whether or where a film grows, even where the methods agree. A rule that we built on such steps called 22 of 50 published cases of selective deposition rightly (44%), where always saying “no selectivity” gets 25."], "members": [{"member": "amorphous HfO₂ with 6.7 OH per nm²", "note": "The bound molecule comes within 2.8 Å of its periodic image, so its energy includes that contact.", "r²SCAN+rVV10": -1.64, "rev-vdW-DF2": -1.33, "optB88-vdW": -1.64, "HSE06-D3(BJ)": -1.71, "ωB97M-V": -1.69}, {"member": "amorphous SiO₂ with 4.1 OH per nm²", "r²SCAN+rVV10": -1.41, "rev-vdW-DF2": -1.25, "optB88-vdW": -1.73, "HSE06-D3(BJ)": -1.43, "ωB97M-V": -1.54}, {"member": "amorphous Si₃N₄ with 4.3 NH₂ and 4.3 NH per nm²", "r²SCAN+rVV10": -1.46, "rev-vdW-DF2": -1.32, "optB88-vdW": -1.72, "HSE06-D3(BJ)": -1.6, "ωB97M-V": -1.63}, {"member": "bare TiN(100)", "r²SCAN+rVV10": -1.13, "rev-vdW-DF2": -0.92, "optB88-vdW": -1.16}, {"member": "bare W(110)", "note": "The bound molecule comes within 2.9 Å of its periodic image, so its energy includes that contact. The bound molecule has a bond far longer than in the gas (Y–C, by 86%), so it's only loosely called whole. Its binding, and the barriers that count from it, are those of a molecule that has already opened or partly come apart.", "r²SCAN+rVV10": -3.92, "rev-vdW-DF2": -3.36, "optB88-vdW": -3.17}], "agreement": {"margin": 0.03, "all methods": {"on_each_member's_sign": {"agree": 5, "disagree": 0}, "on_each_pair's_order": {"agree": 7, "disagree": 2, "too_close_to_tell": 1}}, "rev-vdW-DF2 against r²SCAN+rVV10": {"on_each_member's_sign": {"agree": 5, "disagree": 0}, "on_each_pair's_order": {"agree": 9, "disagree": 0, "too_close_to_tell": 1}, "mean_difference": 0.276, "mean_absolute_difference_as_percent_of_the_mean_size": 14.4, "mean_absolute_difference_in_changes_between_members_as_percent_of_their_mean_size": 17.0}, "optB88-vdW against r²SCAN+rVV10": {"on_each_member's_sign": {"agree": 5, "disagree": 0}, "on_each_pair's_order": {"agree": 7, "disagree": 2, "too_close_to_tell": 1}, "mean_difference": 0.028, "mean_absolute_difference_as_percent_of_the_mean_size": 14.2, "mean_absolute_difference_in_changes_between_members_as_percent_of_their_mean_size": 41.3}, "HSE06-D3(BJ) against r²SCAN+rVV10": {"on_each_member's_sign": {"agree": 3, "disagree": 0}, "on_each_pair's_order": {"agree": 3, "disagree": 0}, "mean_difference": -0.0767, "mean_absolute_difference_as_percent_of_the_mean_size": 5.1, "mean_absolute_difference_in_changes_between_members_as_percent_of_their_mean_size": 52.2}, "ωB97M-V against r²SCAN+rVV10": {"on_each_member's_sign": {"agree": 3, "disagree": 0}, "on_each_pair's_order": {"agree": 3, "disagree": 0}, "mean_difference": -0.117, "mean_absolute_difference_as_percent_of_the_mean_size": 7.8, "mean_absolute_difference_in_changes_between_members_as_percent_of_their_mean_size": 52.2}}}, {"quantity": "the energy of the fastest reaction's top, from the reactants, in eV", "methods_and_checks": ["Plane-wave PAW DFT on slabs in the DFT code. Learned potentials proposed the structures, r²SCAN+rVV10 converged them, and any other method is a single point on those. Energies have no zero-point terms. The fastest of the searched reactions is taken for each member, by transition-state theory at 250 °C and 10 Pa, so its sort can change along the series. No rate can exceed the gas's collisions with a site. A star marks what is bound to the surface, and an amorphous face is one small patch, whose sites may not be typical. A product can fall back until its by-product leaves, or until a further step uses it up, which is assumed to take a second. An H atom that splits off an arriving molecule on a metal is assumed not to return. This method's transition states missed our check against measurements: r²SCAN+rVV10 put 18 of 19, mostly of small molecules on silicon and metals, lower against the gas than experiments do, and was off by 0.38 eV on average (76% of their mean size, or 3.7 decades in a rate at 250 °C), and rev-vdW-DF2 by 0.30 eV (59%). A second check judged r²SCAN+rVV10's mean errors by pass marks that we fixed beforehand. Its measurements are mostly of small molecules, and its desorptions mostly of weakly bound ones, near 200 K. The 55 free-energy barriers to desorption from metals were 22% off, mostly too high, which passes, but is no better than guessing one value for all (rev-vdW-DF2 was 30% off, mostly too low, and misses). Without Au and Ag r²SCAN+rVV10's error is 32%, which would miss. The 31 on bare oxides and graphite were 18% off, which passes (rev-vdW-DF2 was 29% off, and misses). The 20 prefactors of desorption were 1.5 decades off, mostly too high, which only just passes, but is no better than guessing one value for all. The 16 free-energy barriers to a first reaction on metals were 26% off, mostly too low, which misses (rev-vdW-DF2 was 26% off, mostly too low, and misses). The 14 free-energy barriers to a layer's decomposition on metals were 51% off, mostly too high, which misses, and is no better than guessing one value for all (rev-vdW-DF2 was 50% off, and misses). The worst was four times too high, in a perfect layer that left its fragments no free site, and 3 more layers gave no value. The 10 chances that a precursor reacts at a collision were 4.2 decades off, too high in 8, which misses, and is no better than guessing one value for all (rev-vdW-DF2 was 4.0 decades off, too high in 8, and misses). About half of those references are our estimates from the dose that saturates a face, whereas the calculation is for its best site. The 12 chances that H₂ or CH₄ reacts at a collision with a metal were 1.6 decades off, too high in 12, which passes (rev-vdW-DF2 was 1.0 decades off, too high in 10, and passes). The 43 full layers' densities were 27% off, which misses. On metals the outcome was right for 42 of 43 molecules that react on heating, and 18 of 27 that leave whole, which misses. Another 5 of its slowest cases hadn't ended. No rate was checked for a precursor of Mo, Ru or Hf, on a native oxide, or for any precursor on a layer. These are calculated steps on ideal slabs, and no forecast of whether or where a film grows, even where the methods agree. A rule that we built on such steps called 22 of 50 published cases of selective deposition rightly (44%), where always saying “no selectivity” gets 25."], "members": [{"member": "amorphous HfO₂ with 6.7 OH per nm²", "note": "O–H* + Y(MeCp)₃ → O–Y(MeCp)₂* + MeCpH. The bound molecule comes within 2.8 Å of its periodic image, so its energy includes that contact.", "r²SCAN+rVV10": -0.98, "rev-vdW-DF2": -0.82, "optB88-vdW": -1.14, "HSE06-D3(BJ)": -1.04, "ωB97M-V": -0.75}, {"member": "amorphous SiO₂ with 4.1 OH per nm²", "note": "O–H* + Y(MeCp)₃ → O–Y(MeCp)₂* + MeCpH.", "r²SCAN+rVV10": -0.87, "rev-vdW-DF2": -0.75, "optB88-vdW": -1.13, "HSE06-D3(BJ)": -0.86, "ωB97M-V": -0.73}, {"member": "amorphous Si₃N₄ with 4.3 NH₂ and 4.3 NH per nm²", "note": "N–H* + Y(MeCp)₃ → N–Y(MeCp)₂* + MeCpH. In r²SCAN+rVV10 its products lie 0.34 eV above that top, which can matter more to its rate.", "r²SCAN+rVV10": -0.24, "rev-vdW-DF2": -0.16, "optB88-vdW": -0.56, "HSE06-D3(BJ)": -0.33, "ωB97M-V": -0.18}, {"member": "bare TiN(100)", "note": "Y(MeCp)₃ → C₁₈H₂₀Y* + H*, by C–H scission, on the face's metal atoms. Another reaction is quicker, but mostly turns back (Y(MeCp)₃ → Y(MeCp)₂* + MeCp*).", "r²SCAN+rVV10": -0.07, "rev-vdW-DF2": 0.25, "optB88-vdW": -0.06}, {"member": "bare W(110)", "note": "Y(MeCp)₃ → C₁₈H₂₀Y* + H*, by C–H scission. The bound molecule comes within 2.9 Å of its periodic image, so its energy includes that contact. The bound molecule has a bond far longer than in the gas (Y–C, by 86%), so it's only loosely called whole. Its binding, and the barriers that count from it, are those of a molecule that has already opened or partly come apart.", "r²SCAN+rVV10": -3.78, "rev-vdW-DF2": -3.21, "optB88-vdW": -2.97}], "agreement": {"margin": 0.03, "all methods": {"on_each_member's_sign": {"agree": 4, "disagree": 1}, "on_each_pair's_order": {"agree": 9, "disagree": 0, "too_close_to_tell": 1}}, "rev-vdW-DF2 against r²SCAN+rVV10": {"on_each_member's_sign": {"agree": 4, "disagree": 1}, "on_each_pair's_order": {"agree": 10, "disagree": 0}, "mean_difference": 0.25, "mean_absolute_difference_as_percent_of_the_mean_size": 21.0, "mean_absolute_difference_in_changes_between_members_as_percent_of_their_mean_size": 14.5}, "optB88-vdW against r²SCAN+rVV10": {"on_each_member's_sign": {"agree": 5, "disagree": 0}, "on_each_pair's_order": {"agree": 9, "disagree": 0, "too_close_to_tell": 1}, "mean_difference": 0.016, "mean_absolute_difference_as_percent_of_the_mean_size": 26.3, "mean_absolute_difference_in_changes_between_members_as_percent_of_their_mean_size": 31.0}, "HSE06-D3(BJ) against r²SCAN+rVV10": {"on_each_member's_sign": {"agree": 3, "disagree": 0}, "on_each_pair's_order": {"agree": 3, "disagree": 0}, "mean_difference": -0.0467, "mean_absolute_difference_as_percent_of_the_mean_size": 7.7, "mean_absolute_difference_in_changes_between_members_as_percent_of_their_mean_size": 13.5}, "ωB97M-V against r²SCAN+rVV10": {"on_each_member's_sign": {"agree": 3, "disagree": 0}, "on_each_pair's_order": {"agree": 2, "disagree": 0, "too_close_to_tell": 1}, "mean_difference": 0.143, "mean_absolute_difference_as_percent_of_the_mean_size": 20.6, "mean_absolute_difference_in_changes_between_members_as_percent_of_their_mean_size": 23.0}}}, {"quantity": "the fastest reaction's barrier from the bound molecule, in eV", "methods_and_checks": ["Plane-wave PAW DFT on slabs in the DFT code. Learned potentials proposed the structures, r²SCAN+rVV10 converged them, and any other method is a single point on those. Energies have no zero-point terms. The fastest of the searched reactions is taken for each member, by transition-state theory at 250 °C and 10 Pa, so its sort can change along the series. No rate can exceed the gas's collisions with a site. A star marks what is bound to the surface, and an amorphous face is one small patch, whose sites may not be typical. A product can fall back until its by-product leaves, or until a further step uses it up, which is assumed to take a second. An H atom that splits off an arriving molecule on a metal is assumed not to return. This method's transition states missed our check against measurements: r²SCAN+rVV10 put 18 of 19, mostly of small molecules on silicon and metals, lower against the gas than experiments do, and was off by 0.38 eV on average (76% of their mean size, or 3.7 decades in a rate at 250 °C), and rev-vdW-DF2 by 0.30 eV (59%). A second check judged r²SCAN+rVV10's mean errors by pass marks that we fixed beforehand. Its measurements are mostly of small molecules, and its desorptions mostly of weakly bound ones, near 200 K. The 55 free-energy barriers to desorption from metals were 22% off, mostly too high, which passes, but is no better than guessing one value for all (rev-vdW-DF2 was 30% off, mostly too low, and misses). Without Au and Ag r²SCAN+rVV10's error is 32%, which would miss. The 31 on bare oxides and graphite were 18% off, which passes (rev-vdW-DF2 was 29% off, and misses). The 20 prefactors of desorption were 1.5 decades off, mostly too high, which only just passes, but is no better than guessing one value for all. The 16 free-energy barriers to a first reaction on metals were 26% off, mostly too low, which misses (rev-vdW-DF2 was 26% off, mostly too low, and misses). The 14 free-energy barriers to a layer's decomposition on metals were 51% off, mostly too high, which misses, and is no better than guessing one value for all (rev-vdW-DF2 was 50% off, and misses). The worst was four times too high, in a perfect layer that left its fragments no free site, and 3 more layers gave no value. The 10 chances that a precursor reacts at a collision were 4.2 decades off, too high in 8, which misses, and is no better than guessing one value for all (rev-vdW-DF2 was 4.0 decades off, too high in 8, and misses). About half of those references are our estimates from the dose that saturates a face, whereas the calculation is for its best site. The 12 chances that H₂ or CH₄ reacts at a collision with a metal were 1.6 decades off, too high in 12, which passes (rev-vdW-DF2 was 1.0 decades off, too high in 10, and passes). The 43 full layers' densities were 27% off, which misses. On metals the outcome was right for 42 of 43 molecules that react on heating, and 18 of 27 that leave whole, which misses. Another 5 of its slowest cases hadn't ended. No rate was checked for a precursor of Mo, Ru or Hf, on a native oxide, or for any precursor on a layer. These are calculated steps on ideal slabs, and no forecast of whether or where a film grows, even where the methods agree. A rule that we built on such steps called 22 of 50 published cases of selective deposition rightly (44%), where always saying “no selectivity” gets 25."], "members": [{"member": "amorphous HfO₂ with 6.7 OH per nm²", "note": "O–H* + Y(MeCp)₃ → O–Y(MeCp)₂* + MeCpH. The bound molecule comes within 2.8 Å of its periodic image, so its energy includes that contact.", "r²SCAN+rVV10": 0.66, "rev-vdW-DF2": 0.51, "optB88-vdW": 0.5, "HSE06-D3(BJ)": 0.67, "ωB97M-V": 0.94}, {"member": "amorphous SiO₂ with 4.1 OH per nm²", "note": "O–H* + Y(MeCp)₃ → O–Y(MeCp)₂* + MeCpH.", "r²SCAN+rVV10": 0.54, "rev-vdW-DF2": 0.51, "optB88-vdW": 0.61, "HSE06-D3(BJ)": 0.57, "ωB97M-V": 0.81}, {"member": "amorphous Si₃N₄ with 4.3 NH₂ and 4.3 NH per nm²", "note": "N–H* + Y(MeCp)₃ → N–Y(MeCp)₂* + MeCpH. In r²SCAN+rVV10 its products lie 0.34 eV above that top, which can matter more to its rate.", "r²SCAN+rVV10": 1.21, "rev-vdW-DF2": 1.16, "optB88-vdW": 1.17, "HSE06-D3(BJ)": 1.26, "ωB97M-V": 1.45}, {"member": "bare TiN(100)", "note": "Y(MeCp)₃ → C₁₈H₂₀Y* + H*, by C–H scission, on the face's metal atoms. Another reaction is quicker, but mostly turns back (Y(MeCp)₃ → Y(MeCp)₂* + MeCp*).", "r²SCAN+rVV10": 1.07, "rev-vdW-DF2": 1.17, "optB88-vdW": 1.11}, {"member": "bare W(110)", "note": "Y(MeCp)₃ → C₁₈H₂₀Y* + H*, by C–H scission. The bound molecule comes within 2.9 Å of its periodic image, so its energy includes that contact. The bound molecule has a bond far longer than in the gas (Y–C, by 86%), so it's only loosely called whole. Its binding, and the barriers that count from it, are those of a molecule that has already opened or partly come apart.", "r²SCAN+rVV10": 0.14, "rev-vdW-DF2": 0.15, "optB88-vdW": 0.2}], "agreement": {"margin": 0.03, "all methods": {"on_each_member's_sign": {"agree": 5, "disagree": 0}, "on_each_pair's_order": {"agree": 8, "disagree": 1, "too_close_to_tell": 1}}, "rev-vdW-DF2 against r²SCAN+rVV10": {"on_each_member's_sign": {"agree": 5, "disagree": 0}, "on_each_pair's_order": {"agree": 8, "disagree": 0, "too_close_to_tell": 2}, "mean_difference": -0.024, "mean_absolute_difference_as_percent_of_the_mean_size": 9.4, "mean_absolute_difference_in_changes_between_members_as_percent_of_their_mean_size": 21.0}, "optB88-vdW against r²SCAN+rVV10": {"on_each_member's_sign": {"agree": 5, "disagree": 0}, "on_each_pair's_order": {"agree": 9, "disagree": 1}, "mean_difference": -0.006, "mean_absolute_difference_as_percent_of_the_mean_size": 10.2, "mean_absolute_difference_in_changes_between_members_as_percent_of_their_mean_size": 21.0}, "HSE06-D3(BJ) against r²SCAN+rVV10": {"on_each_member's_sign": {"agree": 3, "disagree": 0}, "on_each_pair's_order": {"agree": 3, "disagree": 0}, "mean_difference": 0.03, "mean_absolute_difference_as_percent_of_the_mean_size": 3.7, "mean_absolute_difference_in_changes_between_members_as_percent_of_their_mean_size": 6.0}, "ωB97M-V against r²SCAN+rVV10": {"on_each_member's_sign": {"agree": 3, "disagree": 0}, "on_each_pair's_order": {"agree": 3, "disagree": 0}, "mean_difference": 0.263, "mean_absolute_difference_as_percent_of_the_mean_size": 32.8, "mean_absolute_difference_in_changes_between_members_as_percent_of_their_mean_size": 6.0}}}, {"quantity": "the fastest reaction's effective free-energy barrier G at 250 °C and 10 Pa, in eV, such that its rate for a site is (kT/h) exp(−G/kT)", "methods_and_checks": ["Plane-wave PAW DFT on slabs in the DFT code. Learned potentials proposed the structures, r²SCAN+rVV10 converged them, and any other method is a single point on those. Energies have no zero-point terms. The fastest of the searched reactions is taken for each member, by transition-state theory at 250 °C and 10 Pa, so its sort can change along the series. No rate can exceed the gas's collisions with a site. A star marks what is bound to the surface, and an amorphous face is one small patch, whose sites may not be typical. A product can fall back until its by-product leaves, or until a further step uses it up, which is assumed to take a second. An H atom that splits off an arriving molecule on a metal is assumed not to return. This method's transition states missed our check against measurements: r²SCAN+rVV10 put 18 of 19, mostly of small molecules on silicon and metals, lower against the gas than experiments do, and was off by 0.38 eV on average (76% of their mean size, or 3.7 decades in a rate at 250 °C), and rev-vdW-DF2 by 0.30 eV (59%). A second check judged r²SCAN+rVV10's mean errors by pass marks that we fixed beforehand. Its measurements are mostly of small molecules, and its desorptions mostly of weakly bound ones, near 200 K. The 55 free-energy barriers to desorption from metals were 22% off, mostly too high, which passes, but is no better than guessing one value for all (rev-vdW-DF2 was 30% off, mostly too low, and misses). Without Au and Ag r²SCAN+rVV10's error is 32%, which would miss. The 31 on bare oxides and graphite were 18% off, which passes (rev-vdW-DF2 was 29% off, and misses). The 20 prefactors of desorption were 1.5 decades off, mostly too high, which only just passes, but is no better than guessing one value for all. The 16 free-energy barriers to a first reaction on metals were 26% off, mostly too low, which misses (rev-vdW-DF2 was 26% off, mostly too low, and misses). The 14 free-energy barriers to a layer's decomposition on metals were 51% off, mostly too high, which misses, and is no better than guessing one value for all (rev-vdW-DF2 was 50% off, and misses). The worst was four times too high, in a perfect layer that left its fragments no free site, and 3 more layers gave no value. The 10 chances that a precursor reacts at a collision were 4.2 decades off, too high in 8, which misses, and is no better than guessing one value for all (rev-vdW-DF2 was 4.0 decades off, too high in 8, and misses). About half of those references are our estimates from the dose that saturates a face, whereas the calculation is for its best site. The 12 chances that H₂ or CH₄ reacts at a collision with a metal were 1.6 decades off, too high in 12, which passes (rev-vdW-DF2 was 1.0 decades off, too high in 10, and passes). The 43 full layers' densities were 27% off, which misses. On metals the outcome was right for 42 of 43 molecules that react on heating, and 18 of 27 that leave whole, which misses. Another 5 of its slowest cases hadn't ended. No rate was checked for a precursor of Mo, Ru or Hf, on a native oxide, or for any precursor on a layer. These are calculated steps on ideal slabs, and no forecast of whether or where a film grows, even where the methods agree. A rule that we built on such steps called 22 of 50 published cases of selective deposition rightly (44%), where always saying “no selectivity” gets 25."], "members": [{"member": "amorphous HfO₂ with 6.7 OH per nm²", "note": "O–H* + Y(MeCp)₃ → O–Y(MeCp)₂* + MeCpH. In r²SCAN+rVV10 that rate is 10^4.1 s⁻¹. The bound molecule comes within 2.8 Å of its periodic image, so its energy includes that contact.", "r²SCAN+rVV10": 0.93, "rev-vdW-DF2": 0.93, "optB88-vdW": 0.93, "HSE06-D3(BJ)": 0.93, "ωB97M-V": 0.95}, {"member": "amorphous SiO₂ with 4.1 OH per nm²", "note": "O–H* + Y(MeCp)₃ → O–Y(MeCp)₂* + MeCpH. In r²SCAN+rVV10 that rate is 10^4.1 s⁻¹.", "r²SCAN+rVV10": 0.93, "rev-vdW-DF2": 0.94, "optB88-vdW": 0.93, "HSE06-D3(BJ)": 0.93, "ωB97M-V": 0.94}, {"member": "amorphous Si₃N₄ with 4.3 NH₂ and 4.3 NH per nm²", "note": "N–H* + Y(MeCp)₃ → N–Y(MeCp)₂* + MeCpH. In r²SCAN+rVV10 its products lie 0.34 eV above that top, which can matter more to its rate. In r²SCAN+rVV10 that rate is 10^0.4 s⁻¹.", "r²SCAN+rVV10": 1.32, "rev-vdW-DF2": 1.4, "optB88-vdW": 1.05, "HSE06-D3(BJ)": 1.23, "ωB97M-V": 1.39}, {"member": "bare TiN(100)", "note": "Y(MeCp)₃ → C₁₈H₂₀Y* + H*, by C–H scission, on the face's metal atoms. Another reaction is quicker, but mostly turns back (Y(MeCp)₃ → Y(MeCp)₂* + MeCp*). No value is given, since a reaction is crossed far faster than any lasts, so that the rate would rest on what happens next."}, {"member": "bare W(110)", "note": "Y(MeCp)₃ → C₁₈H₂₀Y* + H*, by C–H scission. In r²SCAN+rVV10 that rate is 10^4.1 s⁻¹. Even unreacted, the molecule stays bound for over a second. The bound molecule comes within 2.9 Å of its periodic image, so its energy includes that contact. The bound molecule has a bond far longer than in the gas (Y–C, by 86%), so it's only loosely called whole. Its binding, and the barriers that count from it, are those of a molecule that has already opened or partly come apart.", "r²SCAN+rVV10": 0.93, "rev-vdW-DF2": 0.93, "optB88-vdW": 0.93}], "agreement": {"margin": 0.05, "all methods": {"on_each_member's_sign": {"agree": 4, "disagree": 0}, "on_each_pair's_order": {"agree": 3, "disagree": 0, "too_close_to_tell": 3}}, "rev-vdW-DF2 against r²SCAN+rVV10": {"on_each_member's_sign": {"agree": 4, "disagree": 0}, "on_each_pair's_order": {"agree": 3, "disagree": 0, "too_close_to_tell": 3}, "mean_difference": 0.0225, "mean_absolute_difference_as_percent_of_the_mean_size": 2.2, "mean_absolute_difference_in_changes_between_members_as_percent_of_their_mean_size": 21.4}, "optB88-vdW against r²SCAN+rVV10": {"on_each_member's_sign": {"agree": 4, "disagree": 0}, "on_each_pair's_order": {"agree": 3, "disagree": 0, "too_close_to_tell": 3}, "mean_difference": -0.0675, "mean_absolute_difference_as_percent_of_the_mean_size": 6.6, "mean_absolute_difference_in_changes_between_members_as_percent_of_their_mean_size": 69.2}, "HSE06-D3(BJ) against r²SCAN+rVV10": {"on_each_member's_sign": {"agree": 3, "disagree": 0}, "on_each_pair's_order": {"agree": 2, "disagree": 0, "too_close_to_tell": 1}, "mean_difference": -0.03, "mean_absolute_difference_as_percent_of_the_mean_size": 2.8, "mean_absolute_difference_in_changes_between_members_as_percent_of_their_mean_size": 23.1}, "ωB97M-V against r²SCAN+rVV10": {"on_each_member's_sign": {"agree": 3, "disagree": 0}, "on_each_pair's_order": {"agree": 2, "disagree": 0, "too_close_to_tell": 1}, "mean_difference": 0.0333, "mean_absolute_difference_as_percent_of_the_mean_size": 3.1, "mean_absolute_difference_in_changes_between_members_as_percent_of_their_mean_size": 15.4}}}]}